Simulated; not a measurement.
{"conductor": "WC (WC type)", "boundary": "(30-31) twin boundary", "disorientation_deg": 33, "series": ["The resistance of grain boundaries in WC (WC type): twins by 180° on planes through [1-210]", "The resistance of grain boundaries in WC (WC type): twins by 180° about the boundary's normal", "The resistance of the (30-31) twin boundary in WC type conductors"], "method": "Landauer transmission at zero bias between two semi-infinite perfect crystals, from plane-wave PAW DFT in our DFT code, in r²SCAN, PBEsol, LAK (the meta-GGA of Lebeda, Aschebrock and Kümmel) and PBEsol+SOC (with spin–orbit coupling), all on one structure. The junction's potential comes from a slab of 168 atoms, with about 25 Å or more of each crystal, k-points that span 57 Å or more, Fermi–Dirac occupations at 300 K and no search for lower electronic states. Each crystal's potential comes from a bulk run of its own. The plane waves fade out smoothly around 390 eV in r²SCAN, 390 eV in PBEsol, 570 eV in LAK and 390 eV in PBEsol+SOC. The conductance per area, G, is averaged over the electrons' energies at 300 K, with the atoms at rest, and is summed over 1,201 inequivalent k-points in r²SCAN, which the program refined. With G₁ and G₂ the perfect crystals' ballistic conductances, the specific resistance is 1/G − (1/G₁ + 1/G₂)/2, a formula that takes the arriving electrons' directions to be randomised. 1 fΩ m² is 10⁻¹⁵ Ω m². In r²SCAN, PBEsol, LAK and PBEsol+SOC we left out the program's second self-consistent run, at 300 K and on refined k-points.", "structure_found_by": "The clean boundary is flat, ordered and at 0 K. 2,430 trials on interatomic potentials, ranked by the learned potential PET-MAD, proposed its forms, at the crystal's own composition. r²SCAN relaxed the best in a periodic bicrystal, whose boundaries are about 12 Å apart, and this is the lowest that ended soundly, or the simplest that ties with it. It was then set between two perfect crystals at r²SCAN's lattice, which were held at the offset of that bicrystal's grains, and r²SCAN relaxed the 18 Å between them again, in a slab with about 7 Å or more of each.", "tests": "On 15 ordered grain boundaries in 11 conductors, 25 Å of each crystal in the slab changed the resistance by at most 0.5%. Relaxing a region about 10 Å thicker around each of those boundaries changed its resistance by at most 2%. As a second code, SIESTA with TBtrans repeated 200 of our smaller ordered boundaries in PBEsol, on the same structures and by the same formula. Of those, 95 had a guest, and 183 were drawn at random. It gave no result on 2 more. Our DFT code's whole resistance differed from SIESTA's by a median 1.3%, and by at most 20%.", "lab_check": "We found no usable measurement of the resistance of a boundary or fault in such a compound. On elemental metals' clean boundaries this method missed its lab check, as in earlier studies, since real polycrystals resisted up to several times as much.", "results": {"r²SCAN": {"specific_resistance_fOhm_m2": 20.2, "conductance_per_fOhm_m2": 0.04192, "perfect_crystal's_ballistic_conductance_per_fOhm_m2": 0.273, "percent_of_channels_reflected": 84.6, "program's_estimate_of_the_k_sum's_error_in_the_conductance_percent": 0.9}, "PBEsol": {"specific_resistance_fOhm_m2": 16.2, "conductance_per_fOhm_m2": 0.0512, "perfect_crystal's_ballistic_conductance_per_fOhm_m2": 0.304, "percent_of_channels_reflected": 83.1, "program's_estimate_of_the_k_sum's_error_in_the_conductance_percent": 0.9}, "LAK": {"specific_resistance_fOhm_m2": 27.3, "conductance_per_fOhm_m2": 0.0311, "perfect_crystal's_ballistic_conductance_per_fOhm_m2": 0.205, "percent_of_channels_reflected": 84.9, "program's_estimate_of_the_k_sum's_error_in_the_conductance_percent": 0.9}, "PBEsol+SOC": {"specific_resistance_fOhm_m2": 16.4, "conductance_per_fOhm_m2": 0.04998, "perfect_crystal's_ballistic_conductance_per_fOhm_m2": 0.276, "percent_of_channels_reflected": 81.9, "program's_estimate_of_the_k_sum's_error_in_the_conductance_percent": 0.9}}, "range_across_methods_as_percent_of_their_mean": 55.2, "resistivity_that_one_such_boundary_across_a_line_every_10_nm_would_add_uOhm_cm": {"r²SCAN": 202, "PBEsol": 162, "LAK": 273, "PBEsol+SOC": 164}, "copper_calculated_likewise": {"boundary": "Σ5 (210)[001] symmetric tilt boundary", "specific_resistance_fOhm_m2": {"r²SCAN": 0.142, "PBEsol": 0.14, "LAK": 0.146}, "this_boundary's_over_that": {"r²SCAN": 140, "PBEsol": 120, "LAK": 190}}, "the_boundary": {"about": "In r²SCAN, for the clean boundary in the periodic bicrystal. A bond joins unlike atoms within 2.75 Å. An atom is disturbed if its neighbours lie, as a root mean square, over a tenth of the shortest bond from their places in either grain.", "lattice_constants_A": [2.913, 2.913, 2.836], "energy_J_m2": 3.394, "excess_volume_A3_per_A2": 0.23, "repeat's_area_A2": 25.8, "the_boundary's_plane_is": "no mirror or glide plane", "disturbed_atoms_per_nm2": 46.4, "net_bonds_missing_per_nm2": 15.5, "shortest_distances_A": {"bicrystal": {"C–C": 1.49, "C–W": 2.11, "W–W": 2.67}, "bulk": {"C–C": 2.84, "C–W": 2.2, "W–W": 2.84}}}, "its_electrons": {"method": "r²SCAN", "percent_reflected_at_0.15_eV_below_the_Fermi_level_at_it_and_0.15_eV_above": [79, 85, 84], "least_and_most_Bader_charge_e": {"between_the_crystals": {"W": [0.99, 1.59], "C": [-1.52, -0.96]}, "in_the_lower_crystal": {"C": -1.49, "W": 1.49}}}, "structure": {"repeat_in_the_plane_A": [[2.9127, 0.0, 0.0], [-1.4563, 8.8732, 0.0]], "lower_crystal": {"fills_the_heights_below_A": 3.307, "vectors_A": [[-2.9127, 0.0, 0.0], [-1.4563, -8.8732, 0.0], [0.0, -2.7187, 0.8061]], "atoms_A": [["W", 1.456, 9.451, 5.121], ["C", 0.0, 8.33, 6.33]]}, "atoms_between_A": [["W", 0.0, 6.014, 3.506], ["C", 1.456, 7.614, 3.911], ["W", 0.0, 3.294, 4.312], ["C", 1.456, 4.892, 4.713], ["W", 0.0, 0.578, 5.122], ["C", 1.456, 2.171, 5.523], ["W", 1.456, 6.728, 5.923], ["C", 0.0, 8.332, 6.327], ["W", 1.456, 4.01, 6.723], ["C", 0.0, 5.606, 7.132], ["W", 1.456, 1.3, 7.551], ["C", 0.0, 2.899, 7.943], ["W", 0.0, 7.438, 8.33], ["C", 0.0, 0.183, 8.749], ["W", 0.0, 4.713, 9.157], ["C", 1.456, 6.295, 9.562], ["W", 0.0, 2.064, 9.993], ["C", 1.456, 3.677, 10.338], ["W", 1.456, 8.094, 10.666], ["C", 1.456, 0.862, 11.075], ["W", 1.456, 5.443, 11.653], ["C", 0.0, 7.055, 12.021], ["W", 0.0, 0.935, 12.709], ["C", 0.0, 8.179, 13.004], ["W", 0.0, 3.592, 13.421], ["C", 1.456, 2.04, 13.849], ["W", 0.0, 6.297, 14.202], ["C", 1.456, 4.695, 14.611], ["W", 1.456, 0.122, 15.035], ["C", 1.456, 7.4, 15.427], ["W", 1.456, 2.866, 15.845], ["C", 0.0, 1.259, 16.245], ["W", 1.456, 5.574, 16.636], ["C", 0.0, 3.979, 17.049], ["W", 1.456, 8.294, 17.452], ["C", 0.0, 6.697, 17.849], ["W", 0.0, 2.139, 18.26], ["C", 1.456, 0.539, 18.661], ["W", 0.0, 4.86, 19.06], ["C", 1.456, 3.26, 19.465], ["W", 0.0, 7.576, 19.868], ["C", 1.456, 5.98, 20.271], ["W", 1.456, 1.422, 20.674], ["C", 1.456, 8.698, 21.079]], "upper_crystal": {"fills_the_heights_above_A": 21.275, "vectors_A": [[2.9127, 0.0, 0.0], [1.4563, 8.8732, 0.0], [0.0, 2.7187, 0.8061]], "atoms_A": [["W", 0.0, -0.577, 17.446], ["C", 1.456, 0.543, 18.656]]}}, "run_times": ["r²SCAN relaxation between two leads, in our DFT code (78 atoms): 85 s on 32 vCPUs (AMD EPYC 9755).", "r²SCAN transmission in our DFT code (168 atoms): 1,366 s on 32 vCPUs (AMD EPYC).", "PBEsol transmission in our DFT code (168 atoms): 1,726 s on 32 vCPUs (Intel Xeon).", "LAK transmission in our DFT code (168 atoms): 4,772 s on 32 vCPUs (AMD EPYC).", "PBEsol+SOC transmission in our DFT code (168 atoms): 615 s on one H100."]}